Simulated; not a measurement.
{"film": "amorphous In–Ga–Zn oxide (In:Ga:Zn = 3:2:1)", "defect": "an oxygen vacancy", "method": "Plane-wave PAW DFT in VASP 6.6.1, with the potentials In_d, Ga_d_GW, Zn, O and H, at 450 eV, in a periodic amorphous cell of about 72 metal atoms, made self-consistent at the one k-point (¼, ¼, ¼). Each run begins with a rough one in PBEsol, which in a charged cell gives a BRMIX warning, as it starts from neutral atoms. Every run is a single point at a structure that r²SCAN relaxed in our DFT code, in a cell that a learned potential had quenched. A defect's structure is a minimum from a search about one site. It needn't be the lowest there, nor its charge the stable one. The cell has one defect for about 100 O, and a uniform background cancels any charge. Its O are matched to the perfect film's by the least movement, which also names any vacant site, and a distance from the defect is from the nearest of that site and its H. r²SCAN and LAK are meta-GGAs, and HSE06 is a screened hybrid. A quadrupole coupling, as NMR sees it, is C_Q = eQV_zz/h, where V_zz is the largest principal value in size of the electric field gradient at the nucleus, with the atoms at rest and no spin. η is that tensor's asymmetry, from 0 to 1, and near 1 the sign of C_Q means little. Q is 2.85783 for ²H, −25.58 for ¹⁷O, 772 for ¹¹⁵In, 107 for ⁷¹Ga and 122 for ⁶⁷Zn, in mb (Pyykkö, Mol. Phys. 116, 1328, 2018), the last good to 8%. The cores are frozen, so their polarisation is left out. The atoms described are any H, any hydroxyl's O, the nearest metal to any H on metal and, where electrons are trapped, the nearby metal or pair of metals whose spheres gain most s electrons in r²SCAN. Beside an H, those must also match the metals that hold the electrons in our DFT code. If that leaves no O or no metal, the most changed one is added, which is that within 4 Å whose 1s level the defect moves most, up or down. In, Ga and Zn count as bonded to O within 2.65, 2.35 and 2.5 Å, and to H within 2.45, 2.2 and 2.25, and H to O within 1.3.", "film's_making": "The film is modelled by 8 cubic, periodic and stoichiometric cells of 174 atoms, with no surface and no hydrogen of their own. A learned potential cooled each from a melt, at 10 K/ps from 1,900 to 700 K, at no pressure. r²SCAN relaxed the cells to zero pressure, though a cube keeps a shear stress of about 1 GPa, and aged them: it put a vacancy (neutral, and +2) or a proton at each O, or a hydride beside each metal atom, relaxed, undid that and relaxed again, and kept any form that was over 0.04 eV lower with no O–O or metal–metal bond. A wider search can still find lower ones. A sputtered or ALD film isn't made so, and its structure may differ.", "known_errors": "Against PySCF's r²SCAN with all electrons in 11 small molecules, the gradients at In, Ga and Zn were on average 10 to 12% too small with the usual potentials, and 2 to 4% with semicore ones, which free the next s and p shells. With either they were about 4% too small at O, and 3% too large at H. In four cells of amorphous InGaZnO₄, semicore potentials raised In's by 10%, Ga's by 9% and Zn's by 4%. No value here is corrected for that. In five defects' cells with the usual potentials, a cutoff of 600 eV or four k-points moved an element's in r²SCAN by under 1% on average. No larger cell was tried, and no second code has repeated a film.", "lab_check": "Against seven measured couplings of Zn, Ga and O in crystalline oxides and hydroxides, r²SCAN's median miss was 20%, which misses our bar of 15%, LAK's 20% and HSE06's 18%. r²SCAN's were 20 to 26% too small at three Ga, 43% at the one Zn, and up to 17% too large at three O. With semicore potentials, which we tried afterwards, its median miss was 18%. We found none at In or H, or in a film.", "series": "Quadrupole couplings: oxygen vacancies in amorphous In–Ga–Zn oxide (In:Ga:Zn = 3:2:1)", "cell": {"name": "cell 3, site 118", "atoms_with_no_defect": "In36 Ga24 Zn12 O102", "side_Å": 12.99, "film's_density_g/cm³": 6.15}, "charge": "+2", "metals_about_the_vacant_site_in_the_perfect_film": "InGaZn2", "atoms_within_4_Å_of_the_defect_or_described_below,_by_their_numbers_in_this_cell,_xyz_in_Å": "the vacant site: 0.00 0.00 0.00; Zn 70: -0.58 -0.27 2.19; Ga 52: -1.92 1.22 -0.16; O 122: -2.13 -0.24 0.91; O 132: 1.28 1.28 -1.62; O 172: -0.50 2.37 0.41; Zn 60: 0.36 -2.34 -0.72; O 116: 1.32 0.40 2.06; In 20: 1.69 1.94 0.63; O 128: 2.21 -1.75 -0.22; O 137: -1.52 1.37 -1.98; Zn 68: 2.69 -0.32 -1.47; O 152: 0.75 -1.80 -2.49; O 124: -1.38 -2.91 -0.36; In 22: 0.59 0.08 -3.32; O 109: -0.21 -2.20 2.60; In 0: 0.00 2.97 -1.76; O 127: 3.46 0.69 0.04; In 12: 3.14 -0.69 1.65; In 35: -3.22 -1.94 -0.35; O 155: -0.97 1.59 3.35", "nuclei": [{"nucleus": "¹⁷O of atom 122", "is": "the most changed O within 4 Å", "neighbours_(and_how_many_O_each_metal_has)": "Ga at 1.83 Å (4 O), Zn at 2.00 Å (5 O), In at 2.38 Å (6 O), In at 2.38 Å (5 O)", "from_the_defect_Å": 2.33, "in_the_perfect_film": "Ga at 1.90 Å (5 O), In at 2.15 Å (6 O), Zn at 2.20 Å (5 O), In at 2.27 Å (5 O)", "moved_from_there_Å": 0.28, "in_the_perfect_film_in_r²SCAN": {"C_Q_MHz": 3.64, "η": 1.0}, "C_Q_MHz": {"r²SCAN": 3.45, "LAK": 3.2, "HSE06": 3.62}, "η": {"r²SCAN": 0.86, "LAK": 0.91, "HSE06": 0.86}}, {"nucleus": "⁶⁷Zn of atom 60", "is": "the most changed metal within 4 Å", "neighbours": "O at 1.87, 1.89 and 2.01 Å; nearest metal Zn at 3.18 Å", "from_the_defect_Å": 2.47, "in_the_perfect_film": "O at 1.92, 1.97, 1.97 and 2.14 Å; nearest metal Zn at 2.98 Å", "moved_from_there_Å": 0.52, "in_the_perfect_film_in_r²SCAN": {"C_Q_MHz": 24.6, "η": 0.52}, "C_Q_MHz": {"r²SCAN": 49.5, "LAK": 50.2, "HSE06": 50.1}, "η": {"r²SCAN": 0.49, "LAK": 0.47, "HSE06": 0.54}}], "other_atoms_within_4_Å": {"columns": "the atom (and its neighbours), its distance from the defect in Å, C_Q in MHz in the perfect film in r²SCAN, the same here in r²SCAN, LAK and HSE06, and η here in r²SCAN", "rows": ["Zn 70 (5 O) 2.28 7.8 21.0 21.6 21.2 0.36", "Ga 52 (4 O, was 5 O) 2.28 19.8 -19.0 -19.1 -19.8 0.58", "O 132 (In3Zn) 2.42 -3.23 5.73 5.34 6.03 0.51", "O 172 (In3Ga) 2.46 3.22 3.39 3.26 3.51 0.90", "O 116 (In3Zn) 2.48 -2.42 -1.98 -1.83 -2.07 0.65", "In 20 (6 O) 2.65 116 -210 -209 -220 0.59", "O 128 (InGaZn2) 2.82 -2.65 -2.65 -2.64 -2.67 0.58", "O 137 (InGa2, was In2Ga2) 2.85 3.40 4.46 4.20 4.63 0.92", "Zn 68 (4 O) 3.09 44.4 28.2 28.5 28.4 0.78", "O 152 (In2Zn, was In2Zn2) 3.17 2.96 5.12 4.73 5.37 0.21", "O 124 (InZn2) 3.24 6.31 6.84 6.44 7.02 0.54", "In 22 (6 O) 3.37 292 266 264 279 0.32", "O 109 (Ga2Zn) 3.41 5.66 5.40 5.07 5.62 0.41", "In 0 (6 O) 3.45 208 168 166 177 0.73", "O 127 (In3Zn) 3.53 -2.91 -3.26 -3.06 -3.45 0.17", "In 12 (6 O) 3.61 -134 -193 -192 -205 0.71", "In 35 (5 O) 3.77 -265 -295 290 -313 1.00", "O 155 (In2GaZn) 3.83 1.43 2.15 1.99 2.31 0.29"]}, "run_times": ["r²SCAN ground state, with core levels and field gradients, in VASP, 2 runs (173 to 174 atoms): 821 to 928 s each on 16 vCPUs (AMD EPYC).", "LAK ground state, with core levels and field gradients, in VASP (173 atoms): 850 s on 16 vCPUs (AMD EPYC).", "HSE06 ground state, with core levels and field gradients, in VASP (173 atoms): 2,731 s on 16 vCPUs (AMD EPYC)."]}